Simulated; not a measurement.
{"formula": "RbZn4As2P", "space_group": "P4/mmm", "property": "lattice thermal conductivity", "of": {"temperature_K": 300}, "method": {"name": "the phonons' Boltzmann equation with three-phonon, four-phonon and isotope scattering, and wave-like tunnelling between branches, on forces from r²SCAN", "program": "The DFT code, phono3py 4.13 and FourPhonon 1.3, with our own scripts for the force constants", "known_error": "In our tests near 300 K, some in PBEsol, crystals that were too anharmonic for this method or had imaginary modes came out at 0.3 to 4 times the measured value."}, "notes": ["The crystal is taken as perfectly ordered, and any mixing of its elements on one kind of site, as in a solid solution, would usually lower the conductivity, and greatly if their masses differ widely.", "Wavevectors q are in the reciprocal axes of the conventional cell."], "caution": "Some of these results are doubtful; see the notes after them.", "structure": {"cell": {"a": 4.107, "c": 10.291}, "sites": [["Rb", "1a", 0, 0, 0], ["Zn", "4i", 0, 0.5, 0.3485], ["As", "2h", 0.5, 0.5, 0.2138], ["P", "1b", 0, 0, 0.5]], "relaxed_in": "r²SCAN", "starting_structure": "a calculated one, made by putting other elements into a structure from the Materials Project or the Crystallography Open Database and relaxing it with the learned potential PET-OMat"}, "values": {"conductivity_W_per_m_K": null}, "ground_state": {"method": "r²SCAN", "program": "dft", "energy_above_hull_meV_per_atom": 0, "magnetic_order": "none"}, "notes_on_the_results": {"notes": ["The conductivity isn't settled, since at 300 K the calculated widths of its phonons are on average 8.5% of their frequencies, and we trust this perturbation theory only up to 8%. The fitted force constants give no imaginary phonon.", "The solution itself came to 1.34 W/(m K), as a mean over directions. That and the figures below may be far off, and count as no values. In our tests, crystals that were too anharmonic mostly came out at 0.4 to 0.9 times their measured conductivities, but CuI at 4 times. The force constants were fitted to the forces in 90 randomly displaced supercells, without the long-range forces of Born charges, for which the crystal's gap in r²SCAN is too narrow.", "By direction, the solution came to 1.69 W/(m K) in the plane of a and b, and 0.64 along c.", "The heat capacity is 1.83 MJ/(m³ K). In displacements as large as classical thermal motion's, the cubic forces are 25% of the harmonic ones. The strongest bonds set that figure, which says little of a loosely held atom. Over all the modes, most of which carry little heat, the phonons' widths are on average 8.5% of their frequencies. Four-phonon collisions make 16% of the scattering of those that carry the heat.", "Half of the heat is carried by phonons below 45 cm⁻¹, and nine tenths below 112, in a spectrum that reaches 284. Half is carried by free paths of over 8.8 nm, in modes that hold 1.8% of the heat capacity. Half is carried by phonons that are faster than 1.9 km/s, and half by those that live longer than 5.4 ps. These medians follow whichever modes still carry the heat, so more scattering can raise them. Those figures are of the mean over directions. In the worst one, half of the heat is carried by modes that hold 0.22% of the heat capacity, and the carriers' velocities have a median component that way of 1.4 km/s, and their lifetimes a median of 11 ps. In the best, those are 1.4%, 1.5 km/s and 4.8 ps.", "By frequency, in steps of 20 cm⁻¹ from zero, the shares of the heat are 12, 33, 24, 12, 6, 3, 2, 1 and 1%, with 4% above 180. By branch, counted from the lowest at each wavevector, the first 6 carry 16, 23, 24, 6, 4 and 3%, and the other 18 together 24%.", "These are the 8 modes with the largest shares of the heat on this mesh of 1,125 wavevectors, each with its number of equivalent wavevectors, its frequency, speed and lifetime, and their joint share: branch 3 at q = (1/15, 0, 0), ×4, 23 cm⁻¹, 4.2 km/s, 24 ps, 5.5%; branch 3 at q = (1/15, 0, 1/5), ×8, 29 cm⁻¹, 3.5 km/s, 11 ps, 3.3%; branch 2 at q = (1/15, 0, 1/5), ×8, 18 cm⁻¹, 2.0 km/s, 33 ps, 3.2%; branch 2 at q = (1/15, 0, 0), ×4, 10 cm⁻¹, 1.9 km/s, 66 ps, 3.0%; branch 3 at q = (1/15, 1/15, 0), ×4, 29 cm⁻¹, 3.8 km/s, 14 ps, 2.3%; branch 3 at q = (1/15, 1/15, 1/5), ×8, 34 cm⁻¹, 3.2 km/s, 9.5 ps, 2.1%; branch 3 at q = (0, 0, 1/5), ×2, 19 cm⁻¹, 2.8 km/s, 26 ps, 1.7%; branch 2 at q = (2/15, 1/15, 1/5), ×16, 31 cm⁻¹, 2.3 km/s, 7.8 ps, 1.5%. The modes nearest Γ also stand for the longer waves that the mesh misses, so their shares, and those of the lowest frequencies, depend on the mesh. The four-phonon rates are sampled at random, so the lifetime and share of a mode that is scattered mostly that way can be far off.", "It would be 19% higher without four-phonon scattering, the same with one isotope of each element, and the same by relaxation times, which treat every collision as resisting the flow. Tunnelling between modes gives 15% of it, or 0.20 W/(m K), which is left out of the shares of the heat above. Our own correction for the longest sound waves, which phono3py's mesh samples poorly, gives 9% of the conductivity. In grains of 100 nm, whose walls scatter every phonon, it is 1.14 W/(m K), or 85% as much. That includes 0.20 W/(m K) of tunnelling, which was calculated again with the walls' scattering added to the modes' widths. Of the heat in those grains, tunnelling aside, half is carried below 49 cm⁻¹ and nine tenths below 124, and the lowest three branches carry 56%. With tunnelling, the conductivity within such a grain is 1.46 W/(m K) along a, 1.46 along b and 0.52 along c. Tunnelling isn't calculated again for the mean values without four-phonon scattering and with one isotope of each element, but is held at 0.20 W/(m K).", "By the fitted force constants, the lowest optical mode at Γ is 45 cm⁻¹, moving the atoms mostly perpendicular to c, with 41% of its kinetic energy on Zn, 26% on P and 24% on Rb; and the lowest mode of the waves that double the cell, at A, is 24 cm⁻¹, moving the atoms mostly perpendicular to c, with 100% of its kinetic energy on Zn. Under 40 cm⁻¹ the fit can be off by tens of cm⁻¹, and can hide a weak instability. A mode can be low because its atoms are heavy, so these shares needn't show which atom is held most loosely.", "At 300 K its phonons are strongly damped. Heat then also shifts their frequencies, which is left out, and can change the value by a third or more.", "A separate calculation of its harmonic spectrum, by frozen waves, found no imaginary mode at its own wavevectors.", "The remaining notes are on the crystal's structure and ground state.", "In r²SCAN, a gap as narrow as this crystal's is often half the real one, or less."]}, "run_times": {"this_property": ["Drawing of randomly displaced supercells: 1 s on 4 vCPUs (AMD EPYC).", "r²SCAN single point, 94 runs: from 11 s (24 atoms, 36 k-points) to 1.9 min (40 atoms, 4×4×4 k-mesh) on 16 vCPUs, summing to 51 min.", "phono3py and FourPhonon, phonon Boltzmann transport with three-phonon scattering and randomly sampled four-phonon processes, after a fit of force constants to given forces (8 atoms, 1,125 three-phonon q-points): 1.8 min on 16 vCPUs (Intel Xeon).", "Together these used 14 vCPU-hours."]}}